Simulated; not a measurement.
{"formula": "LaVO2(IO3)4·H2O", "space_group": "P2_1", "property": "Bader charges", "method": {"name": "r²SCAN, with Bader's analysis of the density", "program": "our DFT code", "known_error": "In our tests on over 100 crystals, our DFT code's and VASP's mean charges of an element differed by 0.01 e in the median, and by about 0.3 e at most, in perchlorates, where our DFT code's match a calculation with all the electrons."}, "notes": ["Sites are numbered by element in the order of the structure's list, and are given only where an element's atoms differ by 0.05 e or more.", "A Bader charge is not an oxidation state: in a salt it's usually smaller, and in an alloy it also counts how the atoms share the space.", "Our own script averages the atoms' charges, and gives any maximum of the density on a bond between two like atoms of a non-metal or metalloid to those atoms.", "The values leave out spin–orbit coupling.", "The remaining notes are on the crystal's structure and ground state.", "A real form can lie above another if it is made at high pressure or temperature. DFT can also misrank two forms, as r²SCAN puts rutile above anatase, and hcp Co above bcc.", "In our tests on thirteen oxides of pentavalent V, the gap in r²SCAN was from 13% narrower than the measured one to 30% wider, and more often wider."], "caution": "The crystal's structure or ground state is in some doubt; see the notes after the results.", "values": {"mean_charges_e": {"La": 2.35, "V": 2.3, "H": 0.64, "I": 2.72, "O": -1.12}, "charges_of_unlike_sites_e": {"I1": 2.68, "I2": 2.75, "I3": 2.73, "I4": 2.72, "O1": -1.13, "O2": -1.18, "O3": -1.15, "O4": -1.12, "O5": -1.26, "O6": -1.14, "O7": -1.15, "O8": -1.16, "O9": -0.9, "O10": -1.14, "O11": -1.15, "O12": -0.95, "O13": -1.13, "O14": -1.15, "O15": -1.13}, "mean_basin_volumes_Å3": {"La": 17.9, "V": 6.6, "H": 1.5, "I": 17.1, "O": 15.2}}, "structure": {"cell": {"a": 7.294, "b": 13.856, "c": 7.17, "beta": 116.47}, "sites": [["La", "2a", 0.0759, 0.0057, 0.3894], ["V", "2a", 0.4189, 0.6667, 0.1998], ["H", "2a", 0.2842, 0.287, 0.4661], ["H", "2a", 0.1789, 0.227, 0.2561], ["I", "2a", 0.1503, 0.1449, 0.8948], ["I", "2a", 0.2553, 0.747, 0.6775], ["I", "2a", 0.2539, 0.4394, 0.1655], ["I", "2a", 0.4751, 0.9115, 0.1947], ["O", "2a", 0.0394, 0.398, 0.9328], ["O", "2a", 0.0453, 0.6623, 0.5593], ["O", "2a", 0.1068, 0.8527, 0.5598], ["O", "2a", 0.0823, 0.0283, 0.7697], ["O", "2a", 0.2505, 0.2874, 0.3174], ["O", "2a", 0.2469, 0.7533, 0.9284], ["O", "2a", 0.2614, 0.5579, 0.0399], ["O", "2a", 0.1454, 0.1147, 0.138], ["O", "2a", 0.2647, 0.6985, 0.2989], ["O", "2a", 0.2838, 0.4721, 0.6724], ["O", "2a", 0.3913, 0.9253, 0.3961], ["O", "2a", 0.3931, 0.1062, 0.6143], ["O", "2a", 0.4133, 0.2886, 0.7315], ["O", "2a", 0.4282, 0.1381, 0.0021], ["O", "2a", 0.4592, 0.3847, 0.1257]], "relaxed_in": "r²SCAN", "starting_structure": "a measured one from the Crystallography Open Database"}, "ground_state": {"method": "r²SCAN", "program": "our DFT code", "energy_above_hull_meV_per_atom": 11, "magnetic_order": "none"}, "notes_on_the_results": {"notes": ["The remaining notes are on the crystal's structure and ground state.", "The crystal's relaxation moved far from the starting structure.", "The crystal lies 11 meV per atom above another structure of this formula, one from the Materials Project in space group P2_1 too but with its atoms arranged differently."]}, "run_times": {"this_property": ["Our DFT code, r²SCAN single point with Bader charges (46 atoms, 60 k-points): 59 s on 16 vCPUs (AMD EPYC)."]}}